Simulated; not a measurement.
{"formula": "Mg2Mn3O8", "space_group": "R-3m", "property": "refractive index and optical absorption", "method": {"name": "r²SCAN+U by independent particles, moved to HSE06's gap, without excitons, local fields, phonons or spin–orbit coupling", "program": "dft", "known_error": "We have no test on magnets, and in our tests on 54 other crystals with direct gaps over 1.2 eV, it missed the refractive index measured below the gap by 3% on average."}, "notes": ["In a magnet one shift for all transitions is crude, and those within an ion's own shell, which colour many such crystals, are missing.", "The onsets share the error of HSE06's gap. In our tests on 44 magnetic insulators of 3d metals, HSE06 missed the measured gap, mostly an edge of absorption, by 0.7 eV on average, and was usually too wide.", "Coordinates of k are in the reciprocal axes of the conventional cell.", "The remaining notes are on the crystal's structure and ground state.", "In our tests on oxides, the gap in r²SCAN with a U missed measured ones by 0.5 eV on average, and was about as often too wide as too narrow.", "r²SCAN+U can choose the wrong magnetic order, or give one to a crystal that really has none."], "structure": {"cell": {"a": 5.651, "c": 14.318}, "sites": [["Mg", "6c", 0, 0, 0.3511], ["Mn", "9d", 0.5, 0, 0.5], ["O", "6c", 0, 0, 0.0986], ["O", "18h", 0.1539, 0.8461, 0.2412]], "relaxed_in": "r²SCAN+U (U = 1.7 eV on Mn)", "starting_structure": "a guess, made by putting other elements into another crystal's structure, and relaxing or resizing it with learned potentials"}, "values": {"refractive_index_at_long_wavelengths": 2.27, "electronic_permittivity": 5.13, "refractive_index_at_589_nm": 2.38, "refractive_index_at_589_nm_by_polarisation": {"across c": 2.43, "along c": 2.27}, "birefringence_at_long_wavelengths": 0.142, "birefringence_at_589_nm": 0.158, "abbe_number": 15, "onset_of_direct_absorption_at_1_per_μm_eV": 3.68, "onset_above_band_gap_eV": 0.09, "onset_of_direct_absorption_at_10_per_μm_eV": 3.99, "direct_absorption_at_589_nm_per_μm": 0, "efficiency_of_an_ideal_solar_cell_0.5_μm_thick_by_direct_absorption_percent": 0.6}, "ground_state": {"method": "r²SCAN+U", "program": "dft", "energy_above_hull_meV_per_atom": 0, "magnetic_order": "ferromagnetic"}, "notes_on_the_results": {"notes": ["Every transition is moved up by 1.12 eV, which makes the least direct gap 3.65 eV, as in HSE06. The band gap in HSE06 is 3.59 eV, and without phonons nothing is absorbed between the two.", "The transition across r²SCAN+U's least direct gap, at a point near k = (0.02, 0.4, 0.05), is weak: its Kane energy 2|p|²/m is 0.08 eV, as a mean over polarisations (0.08 across c and 0.07 along c). The first transition at that point whose mean Kane energy is 1 eV or more lies 1.46 eV higher.", "The polarisations' onsets lie close together: their spread, from where one reaches 1 per μm to where all do, is 0.02 eV.", "Up to 11 eV, the mean ε₂, smoothed, has a peak of 8.5 at 5.1 eV."]}, "run_times": {"this_property": ["HSE06 single point with band energies (13 atoms, 4×4×4 k-mesh, bands at 3 k-points, spin-polarised): 29 s on 16 vCPUs (AMD EPYC).", "r²SCAN+U single point with independent-particle optics, 2 runs (13 atoms, 400 k-points, spin-polarised): 61 s (1 k-point for the optics, 35 empty bands) and 11 min (48 empty bands) on 4 vCPUs (AMD EPYC).", "Together these used 54 vCPU-minutes."]}}